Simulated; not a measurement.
{"formula": "Cu2CdSnSe4", "space_group": "I-42m", "property": "Seebeck coefficient against doping and temperature", "of": {"carriers": "holes"}, "method": {"name": "Boltzmann equation at a constant relaxation time, on HSE06's bands with spin–orbit coupling, as our own script fitted them to its levels and r²SCAN's", "program": "The DFT code and BoltzTraP2 26.3.1", "known_error": "In our tests on five undoped semimetals at 300 K, it had the wrong sign in two, and missed the measured coefficients by 8 to 79 μV/K, while it gave another, Fe₂VAl, a false gap of about 1 eV. In our tests on 16 doped crystals with gaps under 1 eV in r²SCAN, it missed 66 measured coefficients by 20 μV/K in the median, and nine in ten by under 70."}, "notes": ["BoltzTraP2 interpolated the bands from 151 k-points that symmetry leaves distinct, and misses further points near the edges by about 3 meV.", "The undoped values hang on the gap, and the coefficient above all on the assumption that electrons and holes have the same relaxation time. At 300 and 600 K they hold only for a perfect crystal, since a real one's defects can outnumber so few carriers. At 300 K the coefficient can be tens of μV/K off, since the sums count no state over 18 kT from the Fermi level.", "Each mass is that of one parabolic band with as many holes and the same conductivity or Seebeck coefficient. Those are of the holes alone, and count the undoped crystal's own among them.", "The values without an axis are for grains of all orientations side by side.", "While one sign of carrier conducts, the coefficient depends on how the relaxation time changes with energy, and not on its length. The second set of values has scattering in proportion to the density of states, which in doped crystals missed measurements by more, nearly always falling short, and sometimes had the wrong sign.", "Doping only moves the Fermi level in the static crystal's bands, which is crude at 10²¹ per cm³. Phonon drag and polarons are left out, and whether the crystal can be so doped or so heated isn't calculated.", "The remaining notes are on the crystal's structure and ground state.", "r²SCAN puts Cu's and Ag's filled d levels too high, so such a compound's gap is typically 0.6 to 1.1 eV too narrow, and can close."], "caution": "Some of these results are doubtful; see the notes after them.", "values": {"seebeck_coefficient_microvolt_per_K": null}, "structure": {"cell": {"a": 5.853, "c": 11.466}, "sites": [["Cu", "4d", 0, 0.5, 0.25], ["Cd", "2a", 0, 0, 0], ["Sn", "2b", 0, 0, 0.5], ["Se", "8i", 0.2441, 0.2441, 0.3595]], "relaxed_in": "r²SCAN", "starting_structure": "a measured one from the Crystallography Open Database"}, "ground_state": {"method": "r²SCAN", "program": "dft", "energy_above_hull_meV_per_atom": 7, "magnetic_order": "none"}, "notes_on_the_results": {"notes": ["The fit to HSE06's levels misses by more than our check allows. So the figures are only a guide, and aren't counted as this crystal's values.", "The bands are r²SCAN's, corrected by a fit to HSE06's own levels at 59 k-points. Near the edges the fit misses a point that is left out of it by about 31 meV, on average.", "The bands have a gap of 0.58 eV, against next to no gap or overlap in r²SCAN with spin–orbit coupling. HSE06 was made self-consistent on a thin k-mesh, which can widen a narrow gap by about 0.05 eV.", "Within 0.3 eV of their top, the valence bands have maxima at Γ (one valley, shared by 2 bands) and at Γ (one valley, 0.17 eV lower). Near the valence band's top the fit misses one of HSE06's own levels by 66 meV, so a valley there may be only the fit's, and the holes' masses and coefficients may be well off.", "If the real crystal has a gap, even HSE06 may leave it too narrow or closed, since the structure was relaxed without one, which can move the bonds that set it.", "The undoped crystal's own electrons and holes change the coefficient by 10 μV/K or more up to 10¹⁸ per cm³ at 600 K and up to 10¹⁹ at 900 K, and the second set's often at heavier doping and lower temperature too. Those values hang on the gap, and on giving electrons and holes the same relaxation time.", "The highest power factor is sought among the dopings of 10¹⁷ to 10²¹ per cm³ that give the coefficient the carriers' own sign, and leave the Fermi level within 0.5 eV of the gap. At 300, 600 and 900 K it is still rising at one of those limits. At 300 and 600 K its coefficient is under 100 μV/K in size, so the carriers' own conduction of heat would leave a poor thermoelectric."]}, "run_times": {"this_property": ["r²SCAN+SOC single point with band energies, 7 runs (8 atoms, 245 k-points): from 31 s (bands at 5 k-points) to 1.8 min (bands at 59 k-points) on 16 vCPUs (AMD EPYC), summing to 7.8 min.", "Gaussian-process model of a hybrid's correction to the bands, 5 runs: 1 to 2 s each on 4 vCPUs (AMD EPYC), summing to 8 s.", "HSE06+SOC single point with band energies, 4 runs (8 atoms, 16 k-points, light settings): from 6.8 min (bands at 12 k-points) to 11 min (bands at 18 k-points) on 16 vCPUs (AMD EPYC), summing to 33 min.", "BoltzTraP2, band interpolation and Boltzmann transport (8 atoms, 10 bands, 151 irreducible k-points): 11 s on 4 vCPUs (AMD EPYC).", "BoltzTraP2, band interpolation and search for valleys (8 atoms, 10 bands, 151 irreducible k-points): 12 s on 4 vCPUs (AMD EPYC).", "Together these used 11 vCPU-hours."]}}